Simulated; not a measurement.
{"formula": "CaN2I2", "space_group": "C2/m", "property": "relaxed structure and formation energy", "method": {"name": "r²SCAN+rVV10", "program": "our DFT code", "known_error": "On layered crystals in our tests, it missed measured formation enthalpies by 0.08 eV per atom and volumes by 1.9% on average. Its competing phases and elements may have used any of our builds. Put on one zero, their energies agreed within 0.13 meV per atom in nine of ten, but about one magnetic run in fifty ended in another state."}, "notes": ["The values with spin–orbit coupling rest on a further run, with no atom moved. All the others leave it out. In our tests on six compounds, our DFT code and VASP differed by 0.01 eV per atom on average in the coupling's effect on the formation energy.", "The hull is built from a list of measured and predicted phases of these elements, in the same method. Most of those were relaxed by a learned potential and then loosely by DFT, which in a few left the potential's cell as it was.", "The formation energy is relative to fcc Ca, N₂ molecules and solid I₂.", "Our list of phases has no other structure of this formula, so none was compared.", "The gap in r²SCAN+rVV10 is typically 20 to 30% too narrow, by our tests.", "With spin–orbit coupling a gap in r²SCAN+rVV10 is usually too narrow, so it needn't be nearer the real one than the gap without."], "caution": "Some of these results are doubtful; see the notes after them.", "values": {"formation_energy_eV_per_atom": -1.115, "energy_above_hull_meV_per_atom": 13, "cohesive_energy_eV_per_atom": 4.06, "band_gap_eV": 4.21, "gap_is_direct": false, "least_direct_gap_eV": 4.85, "density_g_per_cm3": 3.16, "volume_Å3_per_atom": 33.82, "magnetic_order": "none", "formation_energy_with_spin_orbit_eV_per_atom": -1.103, "band_gap_with_spin_orbit_eV": 3.88, "least_direct_gap_with_spin_orbit_eV": 4.57, "dimensions_of_bonding": 2, "is_polar": false, "nearest_neighbours_Å": {"N–N": 1.09, "Ca–I": 3.13}, "neighbours": {"Ca": "6 I at 3.13 Å [CaI₆ octahedron]", "N": "1 N at 1.09 Å", "I": "3 Ca at 3.13 Å"}, "lowest_mixture_of_other_formulas": [{"formula": "CaI2", "space_group": "P-3m1", "share_of_atoms": 0.6, "formation_energy_eV_per_atom": -1.849, "structure_is_from": "the Materials Project"}, {"formula": "N2", "space_group": "P4_2/mnm", "share_of_atoms": 0.4, "formation_energy_eV_per_atom": -0.047, "structure_is_from": "the Materials Project"}], "energy_above_that_mixture_meV_per_atom": 13}, "structure": {"cell": {"a": 7.692, "b": 4.463, "c": 9.854, "beta": 91.09}, "sites": [["Ca", "2a", 0, 0, 0], ["N", "4i", 0.0701, 0, 0.5107], ["I", "4i", 0.3383, 0, 0.1808]], "relaxed_in": "r²SCAN+rVV10", "before_relaxation": {"source": "a calculated one from the Alexandria database", "space_group": "C2/m", "cell": {"a": 7.829, "b": 4.519, "c": 11.391, "beta": 94.12}, "sites": [["Ca", "2a", 0, 0, 0], ["N", "4i", 0.0545, 0, 0.4712], ["I", "4i", 0.3499, 0, 0.1567]]}}, "notes_on_the_results": {"notes": ["DFT reaches this structure both by itself and after a learned potential has taken the relaxation's first steps. No distortion of lower symmetry was looked for, except any that an order of spins or orbitals brings, so the crystal may be unstable against one.", "The crystal's relaxation moved far from the starting structure.", "Through its 6 I, Ca shares edges with 6 Ca. That count leaves out N.", "The strongest bonds, judged by their lengths, form layers and separate N₂ groups, and the shortest contact between those is N–N at 3.56 Å. That joins two of one kind of part, and not parts of different kinds.", "No moments survive from a start with parallel spins.", "The band gap is indirect, from Γ to the zone-boundary point k = (0.5, 0.5, 0). The least direct gap lies at a point near k = (0.36, 0.36, 0.22). Here k is in the reciprocal axes of the conventional cell."]}, "run_times": {"relaxation_and_ground_state": ["The learned potential PET-MAD, first guess at the structure, which DFT may not use (5 atoms): 13 s on 4 vCPUs (AMD EPYC).", "Our DFT code, r²SCAN+rVV10 single point, 3 runs (5 atoms): from 7 s (42 k-points) to 12 s (50 k-points, spin-polarised) on 4 vCPUs (Intel Xeon), summing to 31 s.", "Our DFT code, r²SCAN+rVV10 relaxation, 5 runs (5 atoms): from 7 s (42 k-points, 2 steps) to 31 s (36 k-points, 16 steps) on 4 vCPUs (Intel Xeon), summing to 91 s.", "Our DFT code, r²SCAN+rVV10 relaxation (5 atoms, 243 k-points, 4 steps): 14 s on 16 vCPUs (AMD EPYC).", "Our DFT code, r²SCAN+rVV10 single point with band energies, 3 runs (5 atoms, 50 k-points): from 7 s (bands at 15 k-points) to 23 s (bands at 122 k-points) on 4 vCPUs (Intel Xeon), summing to 43 s.", "Our DFT code, r²SCAN+rVV10+SOC single point with band energies (5 atoms, 42 k-points, bands at 10 k-points): 15 s on 4 vCPUs (Intel Xeon).", "Our DFT code, r²SCAN+rVV10+SOC single point with band energies (5 atoms, 42 k-points, with a search for the band edges over many further k-points): 9 s on 16 vCPUs (Intel Xeon).", "Together these used 19 vCPU-minutes."]}}